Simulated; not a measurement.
{"formula": "Ta2PtGa3", "space_group": "P6_3/mmc", "property": "electric field gradients and quadrupole couplings", "method": {"name": "r²SCAN", "program": "dft", "known_error": "These runs use's own PAW data, which differ from the ground state's."}, "notes": ["The gradients are for atoms at rest. Vzz is the tensor's principal value of largest size. A coupling is the size of eQVzz/h, for the isotope's tabulated quadrupole moment Q (Stone, IAEA, INDC(NDS)-0833, 2021).", "Spin–orbit coupling is left out, which can move the gradients at and beside Ta and Pt. In our tests it moved some heavy elements' by next to nothing, and Bi's in Bi₂Se₃ by over half.", "We haven't compared a gradient at Pt with measurement, so the known error doesn't cover it."], "caution": "Some of these results are doubtful; see the notes after them.", "values": {"sites": {"Ta": {"Vzz_1e21_V_per_m2": -7.56, "asymmetry": 0.0, "isotope": "181Ta", "quadrupole_coupling_size_MHz": 579, "highest_NQR_line_MHz": 124}, "Pt": {"Vzz_1e21_V_per_m2": 7.92, "asymmetry": 0.0, "Vzz_axis": "along c"}, "Ga": {"Vzz_1e21_V_per_m2": -4.07, "asymmetry": 0.88, "isotope": "69Ga", "quadrupole_coupling_size_MHz": 16.8, "highest_NQR_line_MHz": 9.45}}}, "structure": {"cell": {"a": 5.141, "c": 8.042}, "sites": [["Ta", "4f", "1/3", "2/3", 0.073], ["Pt", "2a", 0, 0, 0], ["Ga", "6h", 0.8266, 0.6532, 0.25]], "relaxed_in": "r²SCAN", "starting_structure": "a calculated one from the Alexandria database"}, "ground_state": {"method": "r²SCAN", "program": "dft", "energy_above_hull_meV_per_atom": 55, "magnetic_order": "none"}, "notes_on_the_results": {"notes": ["By Löwdin's projections in the DFT code, Pt's d orbitals hold 8.94 electrons, and dxy + dx²−y² − (dxz + dyz)/2 − dz² is −0.02, with z along the axis of Vzz. These counts move charge from anions to cations, so they compare only between sites with like neighbours, and to about 0.03 electron. A positive imbalance makes Vzz more positive, but uneven p orbitals, which aren't counted, often outweigh it.", "The gradient at Pt is what is left of large parts that cancel.", "At Ta and Ga, a coarser mesh of k-points may change the gradient by up to a quarter, or by 0.04 × 10²¹ V/m² where it is small.", "Where the asymmetry is near 1, Vzz's sign and axis say little."]}, "run_times": {"this_property": ["r²SCAN single point with electric field gradients (12 atoms, 1,176 k-points): 35 s on 4 vCPUs (Intel Xeon).", "r²SCAN single point with electric field gradients on a coarser k-mesh as a check (12 atoms, 600 k-points): 14 s on 4 vCPUs (Intel Xeon).", "r²SCAN single point (12 atoms, 600 k-points): 22 s on 4 vCPUs (AMD EPYC).", "Together these used 4.7 vCPU-minutes."]}}